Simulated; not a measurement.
{"formula": "Mn3PdO8", "space_group": "R-3m", "property": "electric field gradients and quadrupole couplings", "method": {"name": "r²SCAN+U+rVV10 (U = 1.7 eV on Mn)", "program": "dft", "known_error": "In our tests on 74 crystals, none a known magnet or with a U, 83 quadrupole couplings lay typically 10% from the measured ones, but small ones can be far off, and in four salts with nearly degenerate d orbitals Fe's Mössbauer splittings were mostly 1.6 to 3 times too large."}, "notes": ["The gradients are for atoms at rest. Vzz is the tensor's principal value of largest size. A coupling is the size of eQVzz/h, for the isotope's tabulated quadrupole moment Q (Stone, IAEA, INDC(NDS)-0833, 2021). A site's number counts its element's sites in the structure's order.", "The gradients are those of the magnetic state, whose order, uneven filling of the orbitals or slight distortion can give a site a gradient or an asymmetry that the structure's symmetry forbids. Where it makes a site's atoms differ, the largest is given. An NQR line leaves out the hyperfine field of that order, which would split it.", "The remaining notes are on the crystal's structure and ground state.", "In our tests on oxides, the gap in r²SCAN with a U missed measured ones by 0.5 eV on average, and was about as often too wide as too narrow.", "r²SCAN+U+rVV10 can choose the wrong magnetic order, or give one to a crystal that really has none."], "caution": "Some of these results are doubtful; see the notes after them.", "structure": {"cell": {"a": 5.818, "c": 13.163}, "sites": [["Mn", "9d", 0.5, 0, 0.5], ["Pd", "3b", 0, 0, 0.5], ["O", "6c", 0, 0, 0.2384], ["O", "18h", 0.1604, 0.8396, 0.0937]], "relaxed_in": "r²SCAN+U+rVV10 (U = 1.7 eV on Mn)", "starting_structure": "a calculated one, made by putting other elements into a structure from the Materials Project or the Crystallography Open Database and relaxing it with the learned potential PET-OMat"}, "values": {"sites": {"Mn": {"Vzz_1e21_V_per_m2": 2.11, "asymmetry": 0.14, "Vzz_axis": "along c", "isotope": "55Mn", "quadrupole_coupling_size_MHz": 16.8, "highest_NQR_line_MHz": 5.03}, "Pd": {"Vzz_1e21_V_per_m2": null}, "O1": {"Vzz_1e21_V_per_m2": -3.97, "asymmetry": 0.0, "isotope": "17O", "quadrupole_coupling_size_MHz": 2.46, "highest_NQR_line_MHz": 0.737}, "O2": {"Vzz_1e21_V_per_m2": 5.72, "asymmetry": 0.89, "isotope": "17O", "quadrupole_coupling_size_MHz": 3.54, "highest_NQR_line_MHz": 0.953}}}, "ground_state": {"method": "r²SCAN+U+rVV10", "program": "dft", "energy_above_hull_meV_per_atom": 81, "magnetic_order": "ferromagnetic", "kind_of_order_is_decided_in_this_method": false}, "notes_on_the_results": {"notes": ["In 10²¹ V/m², Vzz comes out as −4.77 (asymmetry 0.00) at Pd. That isn't given as a value, since it's what is left of large parts that cancel, on which our codes have disagreed.", "Among the atoms of Mn, Vzz lies along 3 different directions.", "By Löwdin's projections, Mn's d orbitals hold 4.96 electrons, and dxy + dx²−y² − (dxz + dyz)/2 − dz² is −0.04, with z along the axis of Vzz. These counts move charge from anions to cations, so they compare only between sites with like neighbours, and to about 0.03 electron. A positive imbalance makes Vzz more positive, but uneven p orbitals, which aren't counted, often outweigh it.", "Where the asymmetry is near 1, Vzz's sign and axis say little.", "The remaining notes are on the crystal's structure and ground state.", "The magnetic order is undecided, since the lowest states are too close to rank with confidence.", "The gap depends on the order: in r²SCAN+U+rVV10 and on the same k-points, another state, with opposed spins and no net moment, has a gap that is 0.13 eV wider."]}, "run_times": {"this_property": ["r²SCAN+U+rVV10 single point with electric field gradients (12 atoms, 400 k-points, spin-polarised): 15 s on 16 vCPUs (AMD EPYC).", "r²SCAN+U+rVV10 single point (12 atoms, 400 k-points, spin-polarised): 16 s on 16 vCPUs (AMD EPYC).", "Together these used 8.3 vCPU-minutes."]}}